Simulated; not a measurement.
{"formula": "TiFeCoAl", "space_group": "F-43m", "property": "electronic permittivity and Born charges", "method": {"name": "HSE06 perturbation theory, with the ions held, on the structure from r²SCAN", "program": "dft", "known_error": "In our tests of HSE06 on 19 crystals without moments, the electronic permittivity was typically 2% from the measured one, and at worst 35% too low."}, "notes": ["The indices and the reflectance, at normal incidence, hold well below the gap and above the vibrations, and the polarisability is by Clausius and Mossotti's relation.", "The structure's stability wasn't tested in HSE06.", "The remaining notes are on the crystal's structure and ground state.", "In an intermetallic compound, boride, carbide or silicide of a transition metal, the gap in r²SCAN can be too wide as well as too narrow."], "caution": "Some of these results are doubtful; see the notes after them.", "values": {"electronic_permittivity": 22.8, "refractive_index": 4.77, "principal_refractive_indices": [4.77, 4.77, 4.77], "birefringence": 0.0, "reflectance_below_the_gap": 0.427, "electronic_polarisability_Å3_per_formula_unit": 10.0, "electronic_permittivity_tensor": [[22.8, 0, 0], [0, 22.8, 0], [0, 0, 22.8]], "born_charges_e": [{"site": "Ti", "mean": 5.27}, {"site": "Fe", "mean": -3.77}, {"site": "Co", "mean": -4.17}, {"site": "Al", "mean": 2.67}]}, "structure": {"cell": {"a": 5.761}, "sites": [["Ti", "4a", 0, 0, 0], ["Fe", "4c", 0.25, 0.25, 0.25], ["Co", "4d", 0.75, 0.75, 0.75], ["Al", "4b", 0.5, 0.5, 0.5]], "relaxed_in": "r²SCAN", "starting_structure": "a calculated one from the Materials Project"}, "ground_state": {"method": "r²SCAN", "program": "dft", "energy_above_hull_meV_per_atom": 0, "magnetic_order": "none"}, "notes_on_the_results": {"notes": ["Where the gap without exact exchange is narrow or closed, as it is here, HSE06's electronic permittivity can be far off."]}, "run_times": {"this_property": ["HSE06 single point (4 atoms, 6×6×6 k-mesh): 8 s on 16 vCPUs (AMD EPYC).", "HSE06 DFPT permittivity and Born charges with their ground state (4 atoms, 6×6×6 k-mesh, further k-points of its own for the field's response): 19 s on 16 vCPUs (AMD EPYC).", "Together these used 7.2 vCPU-minutes."]}}